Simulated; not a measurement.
{"formula": "TlRa2LaCu2O7", "space_group": "Pmm2", "property": "altermagnetism and spin splitting", "method": {"name": "r²SCAN+U (U = 3 eV on Cu)", "program": "dft", "known_error": "Its classing of a given order agreed with a second analysis for all 137 antiferromagnets in our tests, so it is as sure as the calculated order and structure."}, "notes": ["The values leave out spin–orbit coupling.", "The remaining notes are on the crystal's structure and ground state.", "Nearly all the compounds of Ra from which the hull is built are copies of like elements' compounds, so a missing competing phase is likelier than usual.", "In our tests on ten oxides and oxychlorides of divalent Cu, the gap in r²SCAN with a U missed measured ones by 0.4 eV on average, and was from 1.0 too narrow to 0.4 too wide.", "r²SCAN+U can choose the wrong magnetic order, or give one to a crystal that really has none.", "Where Cu is beyond divalent, the gap and the moments can be false: r²SCAN with a U gave both to LaCuO₃, whose films are paramagnetic metals (Wang et al., arXiv:2504.07369, 2025)."], "values": {"is_altermagnet": false, "largest_spin_moment_within_a_sphere_μB": 0.57, "best_other_order_less_best_altermagnet_meV_per_magnetic_atom": -162}, "structure": {"cell": {"a": 3.941, "b": 13.028, "c": 3.976}, "sites": [["Tl", "1a", 0, 0, 0], ["Ra", "2h", 0.5, 0.2036, 0.4377], ["La", "1d", 0.5, 0.5, 0.4384], ["Cu", "2g", 0, 0.366, 0.9379], ["O", "1c", 0.5, 0, 0.3068], ["O", "2g", 0, 0.1601, 0.9202], ["O", "2g", 0, 0.3798, 0.4379], ["O", "2h", 0.5, 0.3807, 0.9394]], "relaxed_in": "r²SCAN+U (U = 3 eV on Cu)", "starting_structure": "a guess, made by putting other elements into another crystal's structure, with its cell estimated from like compounds, by learned potentials and a fit to DFT's volumes"}, "ground_state": {"method": "r²SCAN+U", "program": "dft", "energy_above_hull_meV_per_atom": 0, "magnetic_order": "antiferromagnetic"}, "notes_on_the_results": {"notes": ["In the calculated order, spins are opposed in all of the Cu–Cu pairs at 3.49 Å and in all at 3.94 Å. The real crystal's pattern can be another.", "It isn't an altermagnet, since a translation takes one spin's atoms to the other's, which makes the two spins' bands the same at every k-point. Of the orders that were searched, the best altermagnet lies 162 meV per Cu higher. That compares the best order of each sort on the structure and k-points of the search's rougher runs, and so leaves out what each gains by relaxing."]}}